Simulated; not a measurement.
{"material": "amorphous SiO₂/largely crystalline HfO₂ with an oxide layer of 75% V and 25% Sn", "family": "dipole layers between amorphous silica and largely crystalline hafnia", "design": {"dopant": "Sn", "codopant": "V", "share": 75}, "added_cations_1e14_per_cm2": {"Sn": 1.81, "V": 5.44}, "method": "Learned potentials made this structure. NEP89 quenched the two films, and PET-MAD relaxed them, and then, with every mass set to 25 u, melted the middle of the stack at 5000 K, held it at 3200 K for 4.5 ps, cooled it to 1400 K in 9 ps and then to 100 K, and relaxed it. r²SCAN at 500 eV (PAW, Γ point, dipole correction) then relaxed it for up to 12 steps, towards 0.12 eV/Å. Atoms tagged 0 stayed where the potentials put them, and those tagged 2 moved as one body. The undoped stacks' and crystalline oxides' values were calculated beforehand in the DFT code, with the same PAW files. A threshold shift is the vacuum step of a blank, which is the same stack with a layer of HfO₂, less this stack's.", "check_against_measurements": "This method missed its check: for six elements, differences between mean shifts were 0.32 V off, where 0.25 was allowed and predicting no change gives 0.44. That supports a large change's direction, and not its size. The other quantities are unchecked. No measured shift was compared for Sn. No measured shift was compared for V.", "limits": "There is no silicon channel, gate metal or fixed charge, and the layer was put at the interface by hand. The potentials have no explicit long-range electrostatics. PET-MAD's energies favour large dipoles more than r²SCAN's do, so it probably exaggerates differences between layers. The slab's free faces can set its gap. The melt's height is fixed by an assumed volume for each oxide, which the added thickness mostly repeats.", "note": "This is one small glass. Its step scatters from glass to glass by 0.6 to 1.2 V, depending on the layer, so only the mean of many is a prediction. A state's shares are as the DFT code divides it among the atoms, and another division would give other shares.", "zero_of_the_shifts": "The blank only adds HfO₂ to HfO₂, which should shift nothing, yet its vacuum step lies 0.26 ± 0.05 V from that of the stack with no layer, for an unknown cause. So the zero of these shifts is unsure by about that much, and those from the blank were mostly more negative than the measured ones. This layer's mean shift is negative from the blank and positive from the stack with no layer, so the calculation doesn't show which way it moves a threshold.", "threshold_shift_of_all_cells_V": {"mean": -0.144, "standard_error": 0.078, "cells": 119, "mean_from_the_stack_with_no_layer": 0.134}, "r2SCAN": {"vacuum_step_hafnia_less_silica_eV": -1.798, "slab_gap_eV": 2.199, "highest_filled_state_shares": {"Si": 0.0, "O": 0.92, "Hf": 0.05, "V": 0.03, "Sn": 0.0}, "lowest_empty_state_shares": {"Si": 0.0, "O": 0.23, "Hf": 0.02, "V": 0.75, "Sn": 0.0}, "threshold_shift_V": -0.285, "largest_force_left_eV_per_angstrom": 0.113, "dopants": {"Sn": {"effective_coordination_number": 5.12, "oxygen_bond_angstrom": 2.025, "share_of_its_oxygens_on_Si": 0.67, "share_of_its_oxygens_on_Hf": 0.11}, "V": {"effective_coordination_number": 3.84, "oxygen_bond_angstrom": 1.712, "share_of_its_oxygens_on_Si": 0.22, "share_of_its_oxygens_on_Hf": 0.57}}, "Si_O_Si_bridges": 42, "oxygens_on_one_Si": 12, "O_O_bonds": 0}, "structure_from_the_learned_potentials": {"cell_angstrom": [10.5, 10.5, 30.0], "elements": "Si Si Si O O Si O Si O O O O O Si O Si O Si O O O Si O O Si O O O O O Si Si Si O Si Si O Si O O O O Si O Si O O O O O Si Si O O O Si Si O O O Si O O Si O O O O O O O O Hf O O O Hf O O O O O O O O O O O Hf Hf O O O O Hf O Hf Hf Hf Hf Hf O O O O Hf O Hf O Hf Hf O O O O Hf O O Hf O Hf Hf Hf O O Hf Hf O Hf Hf O O O O Hf O O O O O O O O O O V O O O V O V O O V O O O Sn V Sn O O O O O O O V O O", "tags": "100000100111101010100010000011111100110000011010001111111110111101101000122212212212222111111221112121211212122211211122211221112212212111221221111111111111111111111111111", "positions_angstrom": [[3.427, 4.858, 11.281], [4.351, 6.326, 8.89], [2.448, 8.462, 8.041], [2.838, 4.144, 6.201], [7.627, 9.33, 5.343], [5.653, 1.527, 7.79], [5.284, 0.626, 9.064], [7.677, 0.293, 6.038], [6.146, 0.677, 6.471], [0.509, 5.851, 18.858], [9.909, 9.041, 14.039], [4.0, 6.148, 10.477], [4.22, 9.239, 10.729], [7.079, 5.138, 6.144], [7.541, 9.931, 14.086], [1.261, 4.443, 6.451], [0.995, 2.186, 9.509], [0.442, 7.311, 6.392], [0.704, 10.448, 10.705], [1.574, 8.473, 6.658], [0.241, 3.421, 5.65], [9.214, 2.897, 5.966], [8.181, 7.903, 12.331], [8.537, 1.519, 5.307], [8.112, 7.9, 5.973], [5.745, 7.101, 8.732], [7.882, 7.853, 7.594], [10.353, 6.924, 7.843], [0.105, 4.308, 10.66], [1.497, 1.874, 12.246], [10.459, 7.748, 9.299], [3.917, 9.116, 12.313], [8.626, 9.261, 13.088], [10.218, 6.952, 10.709], [7.291, 6.694, 8.583], [4.309, 4.074, 6.88], [5.866, 1.347, 13.172], [5.989, 10.37, 13.865], [3.362, 9.729, 8.389], [4.557, 2.524, 7.192], [8.149, 4.062, 5.582], [8.451, 0.153, 7.456], [8.473, 1.536, 8.324], [9.439, 9.014, 9.505], [4.004, 10.413, 9.676], [7.405, 5.312, 7.735], [1.468, 8.286, 9.314], [3.285, 7.091, 7.955], [7.002, 2.208, 8.394], [9.685, 7.836, 5.539], [2.359, 1.202, 13.468], [8.72, 6.694, 11.395], [7.824, 6.526, 10.069], [4.394, 6.33, 14.868], [8.839, 5.409, 12.337], [0.237, 7.855, 14.74], [9.612, 10.322, 10.451], [8.99, 1.14, 9.78], [3.413, 2.357, 13.945], [4.376, 4.826, 8.314], [1.578, 1.289, 10.712], [2.371, 5.189, 12.533], [3.127, 1.059, 10.372], [1.14, 3.793, 9.552], [0.984, 4.418, 8.071], [8.917, 10.296, 11.9], [3.151, 7.772, 12.588], [9.368, 2.627, 7.564], [5.276, 10.252, 15.301], [7.318, 6.586, 5.409], [1.026, 5.926, 5.813], [5.529, 4.662, 5.954], [1.401, 9.865, 20.636], [3.941, 6.362, 22.87], [6.428, 1.116, 24.63], [3.941, 9.861, 22.872], [6.838, 2.95, 20.627], [6.47, 6.362, 22.673], [1.223, 6.358, 22.694], [5.356, 4.467, 21.018], [6.427, 4.613, 24.627], [3.628, 1.108, 24.69], [2.821, 0.766, 17.493], [8.868, 8.11, 24.693], [1.182, 4.608, 24.65], [6.428, 8.118, 24.623], [9.197, 2.855, 22.878], [5.655, 6.297, 19.096], [6.958, 10.071, 20.601], [3.936, 1.072, 19.437], [5.095, 8.069, 17.228], [0.029, 4.565, 21.019], [3.057, 2.906, 19.23], [6.47, 9.869, 22.669], [2.48, 6.359, 24.273], [0.386, 9.944, 18.916], [1.315, 6.259, 20.557], [5.261, 6.034, 16.541], [10.315, 1.107, 23.173], [9.544, 4.564, 19.055], [7.721, 9.86, 24.258], [5.27, 1.094, 20.995], [1.224, 9.86, 22.692], [2.547, 4.628, 20.901], [1.698, 5.518, 15.646], [2.479, 2.857, 24.273], [3.128, 9.563, 19.602], [10.312, 4.606, 23.176], [7.901, 8.297, 20.533], [7.72, 6.36, 24.26], [2.479, 9.859, 24.274], [9.197, 9.858, 22.876], [0.511, 8.087, 21.045], [0.09, 2.729, 19.124], [6.472, 2.858, 22.67], [1.49, 2.895, 20.596], [0.538, 6.69, 13.588], [7.814, 1.288, 21.051], [7.72, 2.856, 24.259], [3.628, 8.109, 24.689], [5.059, 4.611, 23.154], [4.01, 4.767, 19.472], [7.012, 6.542, 20.547], [1.225, 2.853, 22.691], [3.943, 2.86, 22.874], [4.464, 8.094, 19.199], [6.247, 9.809, 16.938], [3.902, 5.085, 17.53], [5.058, 8.113, 23.152], [5.06, 1.111, 23.153], [5.52, 2.68, 18.93], [1.184, 8.11, 24.65], [8.866, 4.606, 24.691], [7.96, 4.707, 20.54], [10.313, 8.109, 23.175], [5.621, 10.096, 18.873], [2.541, 1.126, 20.878], [0.149, 3.842, 14.189], [1.184, 1.111, 24.65], [8.87, 1.106, 24.692], [8.434, 0.246, 18.938], [9.198, 6.359, 22.881], [3.627, 4.611, 24.688], [8.039, 2.994, 18.688], [9.903, 7.25, 16.012], [6.71, 2.803, 17.618], [0.039, 0.967, 20.876], [6.41, 4.202, 16.802], [7.945, 8.809, 17.151], [1.557, 1.293, 16.516], [5.385, 8.175, 20.978], [9.954, 0.858, 18.978], [7.269, 6.545, 16.027], [8.374, 6.324, 18.504], [0.658, 4.24, 15.798], [5.617, 3.8, 14.398], [3.085, 10.396, 12.896], [6.776, 1.323, 16.794], [0.257, 4.948, 12.516], [8.452, 7.18, 16.981], [2.642, 6.707, 14.145], [5.4, 9.207, 12.935], [1.741, 8.233, 15.148], [9.884, 4.401, 16.898], [3.092, 6.737, 19.667], [1.761, 2.99, 16.451], [4.613, 3.918, 11.887], [2.615, 4.021, 10.178], [4.963, 2.886, 13.304], [1.53, 0.823, 14.813], [10.486, 1.099, 17.157]]}, "structure_after_r2SCAN": {"cell_angstrom": [10.5, 10.5, 30.0], "elements": "Si Si Si O O Si O Si O O O O O Si O Si O Si O O O Si O O Si O O O O O Si Si Si O Si Si O Si O O O O Si O Si O O O O O Si Si O O O Si Si O O O Si O O Si O O O O O O O O Hf O O O Hf O O O O O O O O O O O Hf Hf O O O O Hf O Hf Hf Hf Hf Hf O O O O Hf O Hf O Hf Hf O O O O Hf O O Hf O Hf Hf Hf O O Hf Hf O Hf Hf O O O O Hf O O O O O O O O O O V O O O V O V O O V O O O Sn V Sn O O O O O O O V O O", "tags": "100000100111101010100010000011111100110000011010001111111110111101101000122212212212222111111221112121211212122211211122211221112212212111221221111111111111111111111111111", "positions_angstrom": [[3.498, 4.803, 11.245], [4.351, 6.326, 8.89], [2.448, 8.462, 8.041], [2.838, 4.144, 6.201], [7.627, 9.33, 5.343], [5.653, 1.527, 7.79], [5.315, 0.607, 9.053], [7.677, 0.293, 6.038], [6.146, 0.677, 6.471], [0.734, 5.942, 18.818], [10.062, 9.044, 13.976], [4.019, 6.129, 10.47], [4.338, 9.218, 10.706], [7.079, 5.138, 6.144], [7.642, 9.856, 14.111], [1.261, 4.443, 6.451], [1.03, 2.166, 9.515], [0.442, 7.311, 6.392], [0.717, 10.446, 10.726], [1.574, 8.473, 6.658], [0.241, 3.421, 5.65], [9.214, 2.897, 5.966], [8.28, 7.862, 12.353], [8.537, 1.519, 5.307], [8.112, 7.9, 5.973], [5.745, 7.101, 8.732], [7.882, 7.853, 7.594], [10.353, 6.924, 7.843], [0.175, 4.291, 10.674], [1.609, 1.844, 12.256], [10.47, 7.745, 9.291], [4.037, 9.057, 12.286], [8.732, 9.227, 13.083], [10.246, 6.927, 10.683], [7.291, 6.694, 8.583], [4.309, 4.074, 6.88], [6.008, 1.23, 12.986], [6.105, 10.317, 13.81], [3.362, 9.729, 8.389], [4.557, 2.524, 7.192], [8.149, 4.062, 5.582], [8.451, 0.153, 7.456], [8.473, 1.536, 8.324], [9.461, 9.015, 9.504], [4.046, 10.384, 9.666], [7.405, 5.312, 7.735], [1.478, 8.286, 9.316], [3.285, 7.091, 7.955], [7.002, 2.208, 8.394], [9.685, 7.836, 5.539], [2.536, 1.174, 13.43], [8.764, 6.656, 11.386], [7.834, 6.524, 10.074], [4.561, 6.256, 14.807], [8.917, 5.375, 12.33], [0.41, 7.866, 14.67], [9.63, 10.324, 10.448], [9.006, 1.143, 9.777], [3.633, 2.311, 13.857], [4.376, 4.826, 8.314], [1.621, 1.267, 10.716], [2.483, 5.124, 12.526], [3.161, 1.015, 10.365], [1.179, 3.773, 9.54], [0.984, 4.418, 8.071], [8.925, 10.282, 11.892], [3.248, 7.721, 12.532], [9.368, 2.627, 7.564], [5.4, 10.338, 15.257], [7.318, 6.586, 5.409], [1.026, 5.926, 5.813], [5.529, 4.662, 5.954], [1.681, 9.923, 20.597], [4.252, 6.422, 22.83], [6.739, 1.176, 24.59], [4.252, 9.921, 22.832], [7.11, 3.002, 20.569], [6.781, 6.422, 22.633], [1.534, 6.418, 22.654], [5.645, 4.535, 20.973], [6.738, 4.673, 24.587], [3.94, 1.168, 24.65], [3.102, 0.808, 17.476], [9.179, 8.17, 24.653], [1.494, 4.668, 24.61], [6.739, 8.178, 24.583], [9.508, 2.915, 22.838], [5.909, 6.357, 19.038], [7.231, 10.122, 20.548], [4.205, 1.128, 19.404], [5.292, 8.114, 17.158], [0.31, 4.626, 20.978], [3.323, 2.964, 19.2], [6.781, 9.929, 22.629], [2.791, 6.419, 24.233], [0.681, 10.004, 18.872], [1.577, 6.326, 20.51], [5.456, 6.07, 16.483], [10.626, 1.167, 23.133], [9.802, 4.627, 19.023], [8.032, 9.92, 24.218], [5.56, 1.151, 20.948], [1.536, 9.92, 22.652], [2.812, 4.695, 20.861], [1.864, 5.518, 15.602], [2.79, 2.917, 24.233], [3.412, 9.619, 19.592], [10.623, 4.666, 23.136], [8.176, 8.348, 20.486], [8.032, 6.42, 24.22], [2.79, 9.919, 24.234], [9.508, 9.918, 22.836], [0.788, 8.15, 21.014], [0.339, 2.779, 19.097], [6.783, 2.918, 22.63], [1.766, 2.953, 20.555], [0.664, 6.676, 13.541], [8.088, 1.352, 20.974], [8.031, 2.916, 24.219], [3.939, 8.169, 24.649], [5.37, 4.671, 23.114], [4.272, 4.834, 19.447], [7.268, 6.599, 20.496], [1.536, 2.913, 22.651], [4.254, 2.92, 22.834], [4.72, 8.152, 19.151], [6.442, 9.852, 16.855], [4.118, 5.151, 17.51], [5.369, 8.173, 23.112], [5.371, 1.171, 23.113], [5.78, 2.731, 18.872], [1.495, 8.17, 24.61], [9.178, 4.666, 24.651], [8.235, 4.77, 20.506], [10.624, 8.169, 23.135], [5.887, 10.134, 18.81], [2.818, 1.186, 20.841], [0.29, 3.827, 14.177], [1.495, 1.171, 24.61], [9.181, 1.166, 24.652], [8.724, 0.296, 18.883], [9.509, 6.419, 22.841], [3.938, 4.671, 24.648], [8.273, 3.091, 18.594], [10.094, 7.287, 15.968], [6.938, 2.857, 17.538], [0.321, 1.018, 20.849], [6.57, 4.224, 16.68], [8.134, 8.844, 17.112], [1.829, 1.309, 16.491], [5.671, 8.225, 20.928], [10.236, 0.911, 18.949], [7.46, 6.593, 15.95], [8.589, 6.361, 18.438], [0.857, 4.218, 15.766], [5.896, 3.679, 14.215], [3.222, 10.348, 12.861], [7.005, 1.362, 16.746], [0.339, 4.94, 12.514], [8.64, 7.217, 16.919], [2.8, 6.658, 14.097], [5.504, 9.1, 12.953], [1.922, 8.218, 15.062], [10.108, 4.402, 16.878], [3.355, 6.804, 19.647], [2.03, 3.004, 16.369], [4.721, 3.867, 11.779], [2.662, 3.978, 10.152], [5.165, 2.8, 13.146], [1.752, 0.803, 14.806], [10.758, 1.149, 17.125]]}, "run_times": ["melt and quench of 2 cells with the learned potential PET-MAD, 64 runs (171 atoms): 2,137 to 6,844 s each on 4 vCPUs (AMD EPYC, Intel Xeon).", "r²SCAN relaxation, 128 runs (171 atoms): 112 to 1,856 s each on 16 vCPUs (AMD EPYC, Intel Xeon).", "HSE06 single point, 4 runs (171 atoms): 634 to 1,281 s each on 16 vCPUs (AMD EPYC, Intel Xeon)."]}